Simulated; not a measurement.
{"formula": "BiCdS2Cl", "space_group": "Pnma", "property": "electric field gradients and quadrupole couplings", "method": {"name": "r²SCAN", "program": "dft", "known_error": "In our tests on 74 crystals, 83 quadrupole couplings of various elements lay typically 10% from the measured ones, and within 25% four times in five, though small ones can be far off."}, "notes": ["The gradients are for atoms at rest. Vzz is the tensor's principal value of largest size. A coupling is the size of eQVzz/h, for the isotope's tabulated quadrupole moment Q (Stone, IAEA, INDC(NDS)-0833, 2021, and for Bi arXiv:2503.19488). A site's number counts its element's sites in the structure's order. The gradients are calculated with harder PAW data than usual, which can change the gradients at elements other than Bi by about a tenth.", "Spin–orbit coupling is left out, which can move the gradients at and beside Bi. In our tests it moved some heavy elements' by next to nothing, and Bi's in Bi₂Se₃ by over half.", "The remaining notes are on the crystal's structure and ground state.", "Without spin–orbit coupling, the gap in r²SCAN of a compound of Pb, Bi or Po can be far wider than the real one, as it is in PbTe and Bi₂Te₃.", "With spin–orbit coupling a gap in r²SCAN is usually too narrow, so it needn't be nearer the real one than the gap without."], "values": {"sites": {"Bi": {"Vzz_1e21_V_per_m2": -32.0, "asymmetry": 0.1, "Vzz_axis": "at 18° to its shortest bond (to S)", "isotope": "209Bi", "quadrupole_coupling_size_MHz": 326, "highest_NQR_line_MHz": 54.3}, "Cd": {"Vzz_1e21_V_per_m2": -7.74, "asymmetry": 0.28}, "S1": {"Vzz_1e21_V_per_m2": -3.65, "asymmetry": 0.12, "isotope": "33S", "quadrupole_coupling_size_MHz": 6.12, "highest_NQR_line_MHz": 3.07}, "S2": {"Vzz_1e21_V_per_m2": 6.5, "asymmetry": 0.1, "isotope": "33S", "quadrupole_coupling_size_MHz": 10.9, "highest_NQR_line_MHz": 5.46}, "Cl": {"Vzz_1e21_V_per_m2": -7.22, "asymmetry": 0.38, "isotope": "35Cl", "quadrupole_coupling_size_MHz": 14.3, "highest_NQR_line_MHz": 7.3}}}, "structure": {"cell": {"a": 9.566, "b": 3.991, "c": 12.67}, "sites": [["Bi", "4c", 0.1952, 0.25, 0.0278], ["Cd", "4c", 0.4984, 0.25, 0.7624], ["S", "4c", 0.2538, 0.25, 0.6685], ["S", "4c", 0.447, 0.25, 0.3886], ["Cl", "4c", 0.0701, 0.25, 0.3923]], "relaxed_in": "r²SCAN", "starting_structure": "a measured one from the Crystallography Open Database"}, "ground_state": {"method": "r²SCAN", "program": "dft", "energy_above_hull_meV_per_atom": 0, "magnetic_order": "none"}, "notes_on_the_results": {"notes": ["Among the atoms of Bi, Vzz lies along 2 different directions.", "By Löwdin's projections, Bi's p orbital along the axis of Vzz holds 0.77 electrons, and the two across it 0.69 each on average. These counts move charge from anions to cations, so they compare only between sites with like neighbours, and to about 0.03 electron. In our tests an imbalance of under 0.2 electron followed the gradient poorly."]}, "run_times": {"this_property": ["r²SCAN single point with electric field gradients (20 atoms, 84 k-points, 800 eV cutoff): 1.7 min on 4 vCPUs (AMD EPYC).", "r²SCAN single point (20 atoms, 84 k-points): 48 s on 4 vCPUs (AMD EPYC).", "Together these used 10 vCPU-minutes."]}}